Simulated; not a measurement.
{"formula": "CuAlO2", "space_group": "R-3m", "property": "relaxed structure and ground state", "method": {"name": "r²SCAN+rVV10", "program": "dft", "in_general": "The crystal is relaxed with density functional theory in a plane-wave PAW code, using r²SCAN+rVV10, with spin. That is r²SCAN, a meta-GGA functional, with the nonlocal rVV10 term for dispersion forces. DFT starts from a learned potential's guess (PET-MAD or PET-OMat) where that lies near the starting structure, and from the starting structure too where the guess goes far. A few collinear magnetic orders are tried wherever a moment survives, and the relaxation keeps the starting symmetry unless such an order lowers it. All this is at 0 K, for perfectly ordered crystals, without zero-point energy, spin–orbit coupling or a Hubbard U.", "caveats": ["r²SCAN binds monovalent Cu in oxides too weakly against divalent Cu and the metal, by about 0.1 eV for each Cu atom in our test against measurement. So it makes Cu₂O unstable against CuO and Cu, though the real one is stable."]}, "notes": ["r²SCAN binds monovalent Cu in oxides too weakly against divalent Cu and the metal, by about 0.1 eV for each Cu atom in our test against measurement. So it makes Cu₂O unstable against CuO and Cu, though the real one is stable."], "structure": {"cell": {"a": 2.836, "c": 16.921}, "sites": [["Cu", "3a", 0, 0, 0], ["Al", "3b", 0, 0, 0.5], ["O", "6c", 0, 0, 0.1097]], "relaxed_in": "r²SCAN+rVV10", "starting_structure": "a calculated one from the Materials Project", "before_relaxation": {"space_group": "R-3m", "cell": {"a": 2.842, "c": 16.943}, "sites": [["Cu", "3a", 0, 0, 0], ["Al", "3b", 0, 0, 0.5], ["O", "6c", 0, 0, 0.1099]]}}, "values": {"volume_Å3_per_atom": 9.82, "density_g_per_cm3": 5.18, "formation_energy_eV_per_atom": -2.326, "cohesive_energy_eV_per_atom": 5.72, "band_gap_eV": 2.26, "least_direct_gap_eV": 2.81, "magnetic_order": "none"}, "notes_on_the_results": {"notes": ["Relaxed CuAlO₂: space group R-3m, 4 atoms in the primitive cell, 9.82 Å³ per atom, 5.18 g/cm³", "Neighbours: Cu has 2 O at 1.86 Å (180° apart) and 6 Cu at 2.84 Å. Al has 6 O at 1.90 Å [AlO₆ octahedron, angles 83 to 97°]. O has 1 Cu at 1.86 Å and 3 Al at 1.90 Å. The shortest Al–Al distance is 2.84 Å and Cu–Al 3.26 Å.", "Formation energy: −2.326 eV per atom, from fcc Cu (space group Fm-3m), fcc Al (space group Fm-3m) and O₂ molecules.", "Magnetism: no moments survive from a start with parallel spins.", "Band gap (r²SCAN+rVV10): 2.26 eV, indirect, from a point near k = (0.2, 0.4, 1) to Γ. The least direct gap is 2.81 eV, at a point near k = (0.46, 0, 1.02). Here k is in the reciprocal axes of the conventional cell."]}, "run_times": {"this_calculation": ["r²SCAN+rVV10 single point, 2 runs (4 atoms): 6 s (256 k-points, spin-polarised) and 7 s (1,323 k-points) on 4 vCPUs (Intel Xeon).", "r²SCAN+rVV10 relaxation (4 atoms, 256 k-points, 5 steps): 5 s on 4 vCPUs (Intel Xeon).", "r²SCAN+rVV10 single point with band energies, 2 runs (4 atoms, 256 k-points): 3 s (bands at 50 k-points) and 4 s (bands at 157 k-points) on 4 vCPUs (AMD EPYC).", "Together these used 1.7 vCPU-minutes."]}}